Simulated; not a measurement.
{"formula": "NiMn5O4(BO3)2", "space_group": "Pmc2_1", "property": "orbital make-up of the electronic states", "method": {"name": "r²SCAN+U (U = 2.4 eV on Ni and 1.7 eV on Mn), with Löwdin's projections of the states", "program": "our DFT code", "known_error": "In our tests on eleven compounds of Cr to Ni, VASP's U, which acts on other orbitals than our DFT code's, gave the d states 1 to 9 points more of the valence edge, in one made the lowest empty state another band's, and moved the d states' centre up by up to 0.4 eV and the anion's p down by up to 0.6 in the five where those were compared, while another choice of orbitals often changes a share by 10 to 60% of itself."}, "notes": ["Our DFT code projects the states on free atoms' orbitals, made orthogonal by Löwdin's method, and our own script averages over energy, so counts and shares are approximate.", "A shell's centre is the mean energy of the middle 80% of its filled states, over all its element's atoms, and its marks are the means around their 10% and 90% points. Its count includes its share of the bonds, so a formally empty shell has one too.", "What a shell has below the lowest energy that is counted, as in the 2s bands of N, O and F, is left out, so its count can be short.", "Energies are from the valence-band top, and states are counted down to −12 eV. A shell may have gaps between its marks, so its centre is a mean and needn't be a level. Weight in a distant band can pull a mark far out, and the centre too.", "The U lowers the filled states of the shell that it acts on and raises the empty ones, so these figures depend on its size.", "The shares of the highest filled and the lowest empty state are means over any states that are degenerate with them. Those within 0.3 eV can differ, since a flatter band nearby can outweigh that state.", "The rest of the states lies in shells that aren't named, such as most elements' outer s, or in no orbital, as between the atoms. Most metals' empty p shells aren't projected on, so their neighbours' counts and shares take in part of that weight.", "The remaining notes are on the crystal's structure and ground state.", "In our tests on oxides, the gap in r²SCAN with a U missed measured ones by 0.5 eV on average, and was about as often too wide as too narrow.", "r²SCAN+U can choose the wrong magnetic order, or give one to a crystal that really has none."], "caution": "The crystal's structure or ground state is in some doubt; see the notes after the results.", "values": {"filled_shells": {"Ni 3d": {"electrons_per_atom": 8.2, "centre_eV": -3.88, "lower_mark_eV": -6.6, "upper_mark_eV": -2.3}, "Mn 3d": {"electrons_per_atom": 5.1, "centre_eV": -3.5, "lower_mark_eV": -6.3, "upper_mark_eV": -1.0}, "B 2p": {"electrons_per_atom": 1.0, "centre_eV": -6.24, "lower_mark_eV": -7.5, "upper_mark_eV": -3.5}, "O 2p": {"electrons_per_atom": 5.1, "centre_eV": -4.66, "lower_mark_eV": -7.4, "upper_mark_eV": -2.0}}, "shares_within_0.3_eV_of_the_valence_band_top_percent": {"Mn 3d": 51, "O 2p": 44, "Ni 3d": 1, "B 2p": 1, "the rest": 3}, "shares_within_0.3_eV_of_the_conduction_band_bottom_percent": {"Mn 3d": 53, "O 2p": 39, "Ni 3d": 1, "the rest": 7}, "shares_of_the_highest_filled_state_percent": {"O 2p": 49, "Mn 3d": 47, "Ni 3d": 1, "the rest": 3}, "shares_of_the_lowest_empty_state_percent": {"Mn 3d": 57, "O 2p": 35, "Ni 3d": 1, "the rest": 7}}, "structure": {"cell": {"a": 3.023, "b": 9.395, "c": 12.841}, "sites": [["Ni", "2a", 0, 0.2521, 0], ["Mn", "2a", 0, 0.2424, 0.4466], ["Mn", "2a", 0, 0.2526, 0.7217], ["Mn", "2b", 0.5, 0.0038, 0.6044], ["Mn", "2b", 0.5, 0.2539, 0.2214], ["Mn", "2b", 0.5, 0.4894, 0.8434], ["B", "2b", 0.5, 0.0307, 0.8606], ["B", "2b", 0.5, 0.4781, 0.5824], ["O", "2a", 0, 0.1305, 0.5824], ["O", "2a", 0, 0.1329, 0.1393], ["O", "2a", 0, 0.3623, 0.8674], ["O", "2a", 0, 0.3732, 0.3038], ["O", "2b", 0.5, 0.1007, 0.767], ["O", "2b", 0.5, 0.1068, 0.9536], ["O", "2b", 0.5, 0.1173, 0.3621], ["O", "2b", 0.5, 0.3735, 0.0773], ["O", "2b", 0.5, 0.4005, 0.4912], ["O", "2b", 0.5, 0.4085, 0.6766]], "relaxed_in": "r²SCAN+U (U = 2.4 eV on Ni and 1.7 eV on Mn)", "starting_structure": "a calculated one from the Materials Project"}, "ground_state": {"method": "r²SCAN+U", "program": "our DFT code", "energy_above_hull_meV_per_atom": 12, "magnetic_order": "antiferromagnetic", "kind_of_order_is_decided_in_this_method": false}, "notes_on_the_results": {"notes": ["The remaining notes are on the crystal's structure and ground state.", "Another structure of this formula, one from the Materials Project in space group Pmc2_1, which starts out like the crystal and relaxes to a lower minimum, lies 9 meV per atom below the crystal.", "The magnetic order is undecided, since the lowest states are too close to rank with confidence.", "The gap depends on the order: in r²SCAN+U and on the same k-points, another state, with a net moment of 21.0 μB per formula unit, has a gap that is 0.16 eV narrower.", "The electrons with a U may settle in several states, and this is the lowest that a search found in this cell."]}, "run_times": {"this_property": ["Our DFT code, r²SCAN+U single point with density of states (36 atoms, 90 k-points, 540-point k-mesh for the density of states, spin-polarised): 11 min on 16 vCPUs (AMD EPYC)."]}}